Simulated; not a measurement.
{"series": "Decomposition of Al(CH2CHCH2)(L)2 in the gas", "what_changes": "the ligand L", "about": "These values are gathered from the members' own records, and the series may have further members that aren't given here. A pair of members is compared in the methods that have both. The methods disagree on it if two put it in opposite orders, each by more than any stated margin, and it's otherwise too close to tell if one is within that margin. Signs are counted likewise. A percentage is null where the mean size is within the margin. Agreement between methods doesn't show that they're right.", "quantities": [{"quantity": "log10 of the forward rate per second of the first step of decomposition, or of a ceiling on it, at 300 °C", "methods_and_checks": ["Single points in Gaussian bases in the DFT code, on PBE0-D3(BJ) structures, for the single steps that a search with the learned potential OrbMol-v2 found likeliest. Saddles have transition-state theory's rates, and bonds that break without one a ceiling, from rejoining at every collision. The rates are for 10 Pa of the vapour in 100 Pa of N2, and are forward ones alone, so less is lost where the products rejoin. Surfaces, chains and routes of several steps aren't counted, and can be far faster. Against 5 measured rates of silanes' and aluminium alkyls' eliminations at high pressure, the rates were off by a mean factor of 18.1 in ωB97M-V, 19.8 in PBE0-D3(BJ) and 86.0 in r²SCAN-D4. As free-energy barriers, in ωB97M-V, 8 differences between them of over 0.2 eV (0.68 on average) were 29% off, and 100% had the right sign. So ωB97M-V missed our pass mark (tenfold, with differences under 50% off and 85% right in sign). No transition metal's rate was checked, nor the slowing at low pressure."], "members": [{"member": "Al(CH2CHCH2)(C2H5)2", "note": "In ωB97M-V at 300 °C the fastest is Al(CH2CHCH2)(C2H5)2 → AlH(CH2CHCH2)(C2H5) + C2H4, which has only a ceiling. It's for single molecules, with no oligomer counted. Its own record has doubts.", "ωB97M-V": 0.4, "PBE0-D3(BJ)": 0.5, "r²SCAN-D4": 1.1, "ωB97M(2)": 0.2, "CCSD(T)": 0.5}, {"member": "Al(CH2CHCH2)(CH3)2", "note": "In ωB97M-V at 300 °C the fastest is Al(CH2CHCH2)(CH3)2 → AlH(CH3)2 + CH2CCH2, which has only a ceiling. It's for single molecules, with no oligomer counted. Its own record has doubts.", "ωB97M-V": -4.0, "PBE0-D3(BJ)": -3.8, "r²SCAN-D4": -3.0, "ωB97M(2)": -4.4, "CCSD(T)": -4.1}, {"member": "Al(CH2CHCH2)(N(CH3)2)2", "note": "In ωB97M-V at 300 °C the fastest is Al(CH2CHCH2)(N(CH3)2)2 → Al(CH2CHCH)(N(CH3)2) + HN(CH3)2, which has the rate of its saddle. It's for single molecules, with no oligomer counted. Its own record has doubts.", "ωB97M-V": -1.7, "PBE0-D3(BJ)": -0.5, "r²SCAN-D4": -0.3, "ωB97M(2)": -1.8, "CCSD(T)": -1.8}, {"member": "Al(CH2CHCH2)Cl2", "note": "In ωB97M-V at 300 °C the fastest is Al(CH2CHCH2)Cl2 → AlHCl2 + CH2CCH2, which has only a ceiling. It's for single molecules, with no oligomer counted. Its own record has doubts.", "ωB97M-V": -4.8, "PBE0-D3(BJ)": -4.4, "r²SCAN-D4": -3.4, "ωB97M(2)": -5.3, "CCSD(T)": -5.2}, {"member": "Al(CH2CHCH2)I2", "note": "In ωB97M-V at 300 °C the fastest is Al(CH2CHCH2)I2 → AlHI2 + CH2CCH2, which has the rate of its saddle. It's for single molecules, with no oligomer counted. Its own record has doubts.", "ωB97M-V": -4.1, "PBE0-D3(BJ)": -3.6, "r²SCAN-D4": -2.5, "ωB97M(2)": -4.6, "CCSD(T)": -4.5}, {"member": "Al(CH3CH(CH2)CH3)2(CH2CHCH2)", "note": "In ωB97M-V at 300 °C the fastest is Al(CH3CH(CH2)CH3)2(CH2CHCH2) → AlH(CH3CH(CH2)CH3)(CH2CHCH2) + CH3C(CH2)CH3, which has only a ceiling. It's for single molecules, with no oligomer counted. Its own record has doubts.", "ωB97M-V": 2.7, "PBE0-D3(BJ)": 3.1, "r²SCAN-D4": 3.8, "ωB97M(2)": 2.8, "CCSD(T)": 2.9}, {"member": "AlH2(CH2CHCH2)", "note": "In ωB97M-V at 300 °C the fastest is AlH2(CH2CHCH2) → AlH + CH3CHCH2, which has the rate of its saddle. It's for single molecules, with no oligomer counted. Its own record has doubts.", "ωB97M-V": 0.9, "PBE0-D3(BJ)": 2.0, "r²SCAN-D4": 1.0, "ωB97M(2)": 1.0, "CCSD(T)": 1.4}], "agreement": {"margin": 0.5, "all methods": {"on_each_member's_sign": {"agree": 5, "disagree": 0, "too_close_to_tell": 2}, "on_each_pair's_order": {"agree": 18, "disagree": 0, "too_close_to_tell": 3}}, "PBE0-D3(BJ) against ωB97M-V": {"on_each_member's_sign": {"agree": 5, "disagree": 0, "too_close_to_tell": 2}, "on_each_pair's_order": {"agree": 19, "disagree": 0, "too_close_to_tell": 2}, "mean_difference": 0.557, "mean_absolute_difference_as_percent_of_the_mean_size": 21.0, "mean_absolute_difference_in_changes_between_members_as_percent_of_their_mean_size": 14.1}, "r²SCAN-D4 against ωB97M-V": {"on_each_member's_sign": {"agree": 5, "disagree": 0, "too_close_to_tell": 2}, "on_each_pair's_order": {"agree": 18, "disagree": 0, "too_close_to_tell": 3}, "mean_difference": 1.04, "mean_absolute_difference_as_percent_of_the_mean_size": 39.2, "mean_absolute_difference_in_changes_between_members_as_percent_of_their_mean_size": 17.1}, "ωB97M(2) against ωB97M-V": {"on_each_member's_sign": {"agree": 6, "disagree": 0, "too_close_to_tell": 1}, "on_each_pair's_order": {"agree": 19, "disagree": 0, "too_close_to_tell": 2}, "mean_difference": -0.214, "mean_absolute_difference_as_percent_of_the_mean_size": 10.2, "mean_absolute_difference_in_changes_between_members_as_percent_of_their_mean_size": 8.9}, "CCSD(T) against ωB97M-V": {"on_each_member's_sign": {"agree": 6, "disagree": 0, "too_close_to_tell": 1}, "on_each_pair's_order": {"agree": 19, "disagree": 0, "too_close_to_tell": 2}, "mean_difference": -0.0286, "mean_absolute_difference_as_percent_of_the_mean_size": 9.7, "mean_absolute_difference_in_changes_between_members_as_percent_of_their_mean_size": 11.1}}}]}